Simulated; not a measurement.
{"formula": "Sr2AgF8", "space_group": "Immm", "property": "electric field gradients and quadrupole couplings", "method": {"name": "r²SCAN", "program": "dft", "known_error": "In our tests on 74 crystals, none a known magnet or with a U, 83 quadrupole couplings lay typically 10% from the measured ones, but small ones can be far off, and in four salts with nearly degenerate d orbitals Fe's Mössbauer splittings were mostly 1.6 to 3 times too large."}, "notes": ["The gradients are for atoms at rest. Vzz is the tensor's principal value of largest size. A coupling is the size of eQVzz/h, for the isotope's tabulated quadrupole moment Q (Stone, IAEA, INDC(NDS)-0833, 2021). A site's number counts its element's sites in the structure's order.", "The gradients are those of the magnetic state, whose order, uneven filling of the orbitals or slight distortion can give a site a gradient or an asymmetry that the structure's symmetry forbids. Where it makes a site's atoms differ, the largest is given. An NQR line leaves out the hyperfine field of that order, which would split it.", "The remaining notes are on the crystal's structure and ground state.", "Where the moments lie on non-metals, the gap in r²SCAN can be far narrower than a hybrid functional's.", "r²SCAN can choose the wrong magnetic order, or give one to a crystal that really has none."], "caution": "Some of these results are doubtful; see the notes after them.", "structure": {"cell": {"a": 4.442, "b": 5.129, "c": 12.724}, "sites": [["Ag", "2a", 0, 0, 0], ["Sr", "4i", 0, 0, 0.3171], ["F", "4h", 0, 0.1942, 0.5], ["F", "4j", 0.5, 0, 0.2148], ["F", "8l", 0, 0.2471, 0.1154]], "relaxed_in": "r²SCAN", "starting_structure": "a calculated one from the Alexandria database"}, "values": {"sites": {"Ag": {"Vzz_1e21_V_per_m2": -18.3, "asymmetry": 0.41}, "Sr": {"Vzz_1e21_V_per_m2": -0.3, "asymmetry": 0.94, "Vzz_axis": "along a", "isotope": "87Sr", "quadrupole_coupling_size_MHz": 2.19, "highest_NQR_line_MHz": 0.337}, "F1": {"Vzz_1e21_V_per_m2": 25.0, "asymmetry": 0.14}, "F2": {"Vzz_1e21_V_per_m2": 1.56, "asymmetry": 0.71}, "F3": {"Vzz_1e21_V_per_m2": 20.7, "asymmetry": 0.09}}}, "ground_state": {"method": "r²SCAN", "program": "dft", "energy_above_hull_meV_per_atom": 40, "magnetic_order": "antiferromagnetic"}, "notes_on_the_results": {"notes": ["Where the asymmetry is near 1, Vzz's sign and axis say little."]}, "run_times": {"this_property": ["r²SCAN single point with electric field gradients (22 atoms, 120 k-points, spin-polarised): 17 s on 16 vCPUs (AMD EPYC)."]}}